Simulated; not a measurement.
{"formula": "Ba2CaAsO6", "space_group": "Fm-3m", "property": "Bader charges", "method": {"name": "r²SCAN, with Bader's analysis of the density", "program": "our DFT code", "known_error": "In our tests on over 100 crystals, our DFT code's and VASP's mean charges of an element differed by 0.01 e in the median, and by about 0.3 e at most, in perchlorates, where our DFT code's match a calculation with all the electrons."}, "notes": ["A Bader charge is not an oxidation state: in a salt it's usually smaller, and in an alloy it also counts how the atoms share the space.", "Our own script averages the atoms' charges, and gives any maximum of the density on a bond between two like atoms of a non-metal or metalloid to those atoms.", "Electrons between the atoms, as in an electride, count as an atom's unless the density has a maximum there.", "The remaining notes are on the crystal's structure and ground state.", "r²SCAN can give a metal moments that are too large, or that the real one lacks, and can choose the wrong order."], "caution": "The crystal's structure or ground state is in some doubt; see the notes after the results.", "structure": {"cell": {"a": 8.249}, "sites": [["Ba", "8c", 0.25, 0.25, 0.25], ["Ca", "4a", 0, 0, 0], ["As", "4b", 0.5, 0.5, 0.5], ["O", "24e", 0.277, 0, 0]], "relaxed_in": "r²SCAN", "starting_structure": "a calculated one from the Alexandria database"}, "values": {"mean_charges_e": {"Ba": 1.58, "Ca": 1.57, "As": 2.88, "O": -1.27}, "mean_basin_volumes_Å3": {"Ba": 22.3, "Ca": 10.8, "As": 5.8, "O": 13.2}}, "ground_state": {"method": "r²SCAN", "program": "our DFT code", "energy_above_hull_meV_per_atom": 111, "magnetic_order": "ferromagnetic"}, "notes_on_the_results": {"notes": ["The remaining notes are on the crystal's structure and ground state.", "The crystal's carriers and moments are those of holes in its anions' p bands. A functional without exact exchange spreads such holes too far, and so can a hybrid on the same symmetric structure. A real crystal would probably trap them, on single anions or in bonds between two, and not be a magnetic metal."]}, "run_times": {"this_property": ["Our DFT code, r²SCAN single point with Bader charges (10 atoms, 9×9×9 k-mesh, spin-polarised): 49 s on 4 vCPUs (Intel Xeon)."]}}